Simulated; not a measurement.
{"formula": "SrAg4As2", "space_group": "R-3m", "property": "orbital make-up of the electronic states", "method": {"name": "r²SCAN, with Löwdin's projections of the states", "program": "our DFT code", "known_error": "In our tests on 61 crystals, our DFT code and VASP agreed within 0.05 eV on a centre and 1 point on a share nine times in ten, but another choice of orbitals often changes a share by 10 to 60% of itself, and typically moves a centre by 0.1 eV, or by 0.3 for an early metal's d and 0.7 for a metal's p."}, "notes": ["Our DFT code projects the states on free atoms' orbitals, made orthogonal by Löwdin's method, and our own script averages over energy, so counts and shares are approximate.", "A shell's centre is the mean energy of the middle 80% of its filled states, over all its element's atoms, and its marks are the means around their 10% and 90% points. Its count includes its share of the bonds, so a formally empty shell has one too.", "Energies are from the Fermi level, and states are counted down to −12 eV, or −17 for As 4s and As 4p. A shell may have gaps between its marks, so its centre is a mean and needn't be a level. Weight in a distant band can pull a mark far out, and the centre too.", "Densities of states are of both spins, and are converged to about 5%, except beside narrow peaks and in dips. Those at the Fermi level are averaged over about 0.1 eV, so beside a steep edge they take in its tail.", "The rest of the states lies in shells that aren't named, such as most elements' outer s, or in no orbital, as between the atoms. Most metals' empty p shells aren't projected on, so their neighbours' counts and shares take in part of that weight.", "The empty d shell of Sr is projected on for the shares, and not for the counts.", "The d shell of Sr is wide enough to take in part of the neighbours' states, so its weight at the Fermi level can be too high."], "structure": {"cell": {"a": 4.576, "c": 24.315}, "sites": [["Sr", "3a", 0, 0, 0], ["Ag", "6c", 0, 0, 0.1457], ["Ag", "6c", 0, 0, 0.4309], ["As", "6c", 0, 0, 0.2562]], "relaxed_in": "r²SCAN", "starting_structure": "a guess, made by putting other elements into another crystal's structure, and relaxing or resizing it with learned potentials"}, "values": {"filled_shells": {"Ag 4d": {"electrons_per_atom": 9.9, "centre_eV": -5.04, "lower_mark_eV": -6.1, "upper_mark_eV": -3.8}, "As 4s": {"electrons_per_atom": 1.8, "centre_eV": -11.21, "lower_mark_eV": -11.7, "upper_mark_eV": -6.3}, "As 4p": {"electrons_per_atom": 4.4, "centre_eV": -3.01, "lower_mark_eV": -6.0, "upper_mark_eV": -1.0}}, "states_at_the_fermi_level_per_eV_per_atom": 0.08, "mean_states_per_eV_per_atom_in_ranges_from_the_fermi_level": {"−1.5 to 0 eV": 0.27, "−0.3 to 0 eV": 0.061, "0 to 0.3 eV": 0.087, "0 to 1.5 eV": 0.25}, "shares_at_the_fermi_level_percent": {"As 4p": 41, "Sr 4d": 22, "Ag 4d": 11, "As 4s": 1, "the rest": 25}, "states_at_the_fermi_level_per_eV_per_atom_of_its_element": {"Sr 4d": 0.12, "Ag 4d": 0.015, "As 4s": 0.003, "As 4p": 0.12}}, "ground_state": {"method": "r²SCAN", "program": "our DFT code", "energy_above_hull_meV_per_atom": 24, "magnetic_order": "none"}, "notes_on_the_results": {"notes": ["Within 1.5 eV of the Fermi level the density of states, per eV and atom and averaged over about 0.1 eV, is highest (0.57) at the lower end of that range. Within 1.5 eV of the Fermi level it is lowest (0.056) at −0.20 eV.", "The remaining notes are on the crystal's structure and ground state.", "Another structure of this formula, one from Alexandria in space group P4_2/mnm, lies 17 meV per atom below the crystal."]}, "run_times": {"this_property": ["Our DFT code, r²SCAN single point with density of states, 2 runs (7 atoms, 9×9×9 k-mesh, 17×17×17 k-mesh for the density of states): 21 to 22 s each on 16 vCPUs (AMD EPYC).", "Of these, the runs added for the analysis of the shells (methods run: r²SCAN) used 5.6 vCPU-minutes.", "Of these, the runs added for the analysis of the Fermi level (methods run: r²SCAN) used 5.9 vCPU-minutes.", "A calculation may also rest on runs that weren't added for it."]}}